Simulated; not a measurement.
{"material": "amorphous SiO₂/largely crystalline HfO₂ with an oxide layer of 50% Ba and 50% Bi", "family": "dipole layers between amorphous silica and largely crystalline hafnia", "design": {"dopant": "Ba", "codopant": "Bi", "share": 50}, "added_cations_1e14_per_cm2": {"Ba": 3.63, "Bi": 3.63}, "method": "Learned potentials made this structure. NEP89 quenched the two films, and PET-MAD relaxed them, and then, with every mass set to 25 u, melted the middle of the stack at 5000 K, held it at 3200 K for 4.5 ps, cooled it to 1400 K in 9 ps and then to 100 K, and relaxed it. r²SCAN at 500 eV (PAW, Γ point, dipole correction) then relaxed it for up to 12 steps, towards 0.12 eV/Å. Atoms tagged 0 stayed where the potentials put them, and those tagged 2 moved as one body. The undoped stacks' and crystalline oxides' values were calculated beforehand in the DFT code, with the same PAW files. A threshold shift is the vacuum step of a blank, which is the same stack with a layer of HfO₂, less this stack's.", "check_against_measurements": "This method missed its check: for six elements, differences between mean shifts were 0.32 V off, where 0.25 was allowed and predicting no change gives 0.44. That supports a large change's direction, and not its size. The other quantities are unchecked. No measured shift was compared for Ba. No measured shift was compared for Bi.", "limits": "There is no silicon channel, gate metal or fixed charge, and the layer was put at the interface by hand. The potentials have no explicit long-range electrostatics. PET-MAD's energies favour large dipoles more than r²SCAN's do, so it probably exaggerates differences between layers. The slab's free faces can set its gap. The melt's height is fixed by an assumed volume for each oxide, which the added thickness mostly repeats.", "note": "This is one small glass. Its step scatters from glass to glass by 0.6 to 1.2 V, depending on the layer, so only the mean of many is a prediction. A state's shares are as the DFT code divides it among the atoms, and another division would give other shares.", "zero_of_the_shifts": "The blank only adds HfO₂ to HfO₂, which should shift nothing, yet its vacuum step lies 0.26 ± 0.05 V from that of the stack with no layer, for an unknown cause. So the zero of these shifts is unsure by about that much, and those from the blank were mostly more negative than the measured ones.", "threshold_shift_of_all_cells_V": {"mean": -1.156, "standard_error": 0.077, "cells": 127, "mean_from_the_stack_with_no_layer": -0.893}, "r2SCAN": {"vacuum_step_hafnia_less_silica_eV": 0.046, "slab_gap_eV": 2.237, "highest_filled_state_shares": {"O": 0.78, "Si": 0.0, "Hf": 0.03, "Bi": 0.17, "Ba": 0.01}, "lowest_empty_state_shares": {"O": 0.44, "Si": 0.01, "Hf": 0.03, "Bi": 0.5, "Ba": 0.02}, "threshold_shift_V": -1.46, "largest_force_left_eV_per_angstrom": 0.088, "dopants": {"Ba": {"effective_coordination_number": 5.26, "oxygen_bond_angstrom": 2.778, "share_of_its_oxygens_on_Si": 0.67, "share_of_its_oxygens_on_Hf": 0.43}, "Bi": {"effective_coordination_number": 3.94, "oxygen_bond_angstrom": 2.201, "share_of_its_oxygens_on_Si": 0.44, "share_of_its_oxygens_on_Hf": 0.69}}, "Si_O_Si_bridges": 40, "oxygens_on_one_Si": 16, "O_O_bonds": 0}, "structure_from_the_learned_potentials": {"cell_angstrom": [10.5, 10.5, 30.0], "elements": "O O O O O Si Si O Si Si Si O Si Si O O O Si O Si Si O O Si Si Si O O O O O Si O O O O O O O O Si O O O Si O O O O O O O O Si O O O Si Si O Si Si Si O Si O Si O O O O O Hf O O O Hf O Hf O O O O O O O Hf O O O Hf Hf O O O O Hf O O O O O O Hf Hf O Hf O Hf O O Hf O O Hf Hf O O Hf O Hf O Hf O Hf O Hf O O Hf O Hf O O Hf O O O O O O O Hf Hf O Bi O O O Ba Ba O O Bi O O Bi Ba O O Ba Bi", "tags": "101011000000111100101101001100010011001110100001010111001011010010110110211222221212112212212221212111111112222111222112211211122212121221211211111111111111111111", "positions_angstrom": [[10.404, 8.083, 11.507], [6.463, 9.793, 5.438], [8.59, 6.494, 12.336], [7.145, 3.904, 5.819], [0.834, 7.408, 19.275], [9.373, 0.839, 9.202], [5.062, 9.721, 6.276], [4.737, 3.018, 6.362], [2.286, 0.317, 6.356], [1.471, 7.931, 7.624], [6.609, 5.971, 8.711], [3.157, 4.156, 8.092], [2.674, 4.632, 12.357], [9.464, 7.814, 12.804], [1.251, 8.069, 9.228], [4.296, 5.033, 12.622], [5.326, 6.929, 8.336], [5.747, 4.28, 6.554], [1.701, 5.653, 13.163], [3.699, 2.698, 7.552], [0.68, 9.012, 10.454], [5.051, 3.276, 10.903], [3.79, 0.089, 5.72], [5.46, 3.87, 12.355], [8.681, 3.822, 6.387], [6.807, 9.943, 8.705], [10.092, 10.128, 9.988], [4.969, 5.988, 16.829], [4.597, 8.189, 6.166], [6.177, 4.528, 8.104], [0.676, 4.201, 8.731], [4.064, 2.138, 10.301], [8.748, 3.639, 8.007], [8.982, 10.395, 5.499], [2.479, 3.148, 12.908], [6.814, 6.086, 10.298], [1.889, 9.407, 7.067], [8.011, 6.479, 7.99], [9.771, 2.232, 9.95], [7.745, 0.739, 9.194], [2.155, 4.055, 9.425], [4.516, 2.015, 8.77], [5.586, 2.727, 13.491], [9.978, 0.842, 7.715], [9.97, 1.032, 6.099], [5.452, 10.163, 7.815], [8.366, 7.775, 5.676], [2.483, 2.598, 10.115], [2.732, 6.909, 7.372], [2.026, 9.6, 11.084], [0.962, 0.732, 5.491], [2.047, 6.349, 15.612], [4.18, 0.85, 11.26], [0.876, 6.147, 14.506], [9.45, 2.54, 5.74], [2.49, 1.681, 7.229], [8.528, 8.979, 13.321], [7.912, 9.303, 6.017], [0.23, 5.949, 19.725], [6.355, 9.248, 10.073], [9.066, 6.73, 6.731], [7.915, 5.442, 11.347], [4.341, 6.862, 7.027], [4.889, 5.607, 6.122], [4.326, 9.728, 14.812], [9.337, 5.275, 6.049], [9.694, 3.722, 9.307], [5.911, 9.802, 14.971], [0.046, 7.358, 7.061], [2.426, 5.03, 10.722], [9.046, 4.683, 10.447], [7.828, 9.237, 7.651], [9.563, 9.431, 23.022], [1.543, 5.598, 20.643], [4.113, 2.331, 20.758], [0.176, 0.682, 22.743], [6.894, 7.681, 24.113], [5.743, 2.431, 24.552], [4.304, 2.429, 23.033], [2.935, 9.423, 24.495], [9.16, 0.475, 18.886], [0.491, 5.932, 24.558], [5.13, 4.172, 19.151], [5.744, 5.935, 24.552], [6.427, 0.394, 18.762], [9.168, 2.463, 20.914], [6.895, 4.182, 24.118], [2.934, 5.926, 24.506], [4.04, 9.4, 20.913], [0.176, 4.18, 22.746], [9.56, 2.432, 23.025], [2.559, 7.616, 20.494], [2.898, 0.68, 22.547], [5.423, 4.179, 22.736], [2.934, 2.422, 24.511], [6.282, 7.69, 18.698], [9.562, 5.932, 23.021], [3.88, 0.517, 18.796], [0.491, 2.429, 24.562], [8.011, 3.133, 15.733], [6.706, 9.324, 20.707], [3.497, 8.098, 18.709], [9.274, 9.391, 20.938], [6.397, 5.67, 18.253], [3.237, 6.752, 17.178], [3.591, 8.81, 16.011], [10.467, 9.356, 19.169], [5.425, 7.678, 22.727], [4.306, 5.928, 23.032], [2.901, 7.667, 22.547], [8.182, 2.435, 24.49], [7.876, 7.678, 20.358], [7.805, 5.9, 16.783], [4.021, 6.088, 20.917], [1.643, 7.677, 24.132], [1.641, 4.176, 24.138], [8.151, 4.181, 22.533], [0.241, 2.872, 16.76], [5.217, 9.318, 19.285], [8.151, 0.686, 22.533], [6.892, 0.682, 24.116], [10.33, 5.007, 18.492], [2.617, 0.764, 20.407], [8.182, 9.432, 24.483], [3.221, 4.355, 20.177], [1.844, 2.718, 20.057], [7.878, 0.536, 20.383], [2.898, 4.169, 22.554], [0.492, 9.429, 24.559], [4.308, 9.428, 23.024], [3.406, 0.647, 14.85], [1.643, 0.677, 24.134], [5.073, 2.528, 16.91], [0.179, 7.682, 22.738], [7.719, 3.914, 20.481], [5.743, 9.431, 24.546], [8.183, 5.935, 24.485], [1.537, 9.433, 20.61], [8.153, 7.679, 22.531], [8.882, 8.101, 18.733], [6.978, 5.822, 20.278], [5.421, 0.681, 22.731], [9.24, 4.378, 16.704], [5.276, 2.106, 18.892], [10.368, 5.071, 15.157], [6.08, 3.714, 15.474], [3.985, 9.363, 13.204], [0.533, 9.127, 17.123], [9.472, 6.051, 20.793], [8.13, 8.51, 16.222], [2.402, 3.406, 15.734], [6.969, 4.489, 12.252], [7.85, 3.951, 18.489], [2.594, 0.578, 12.682], [1.233, 0.59, 18.84], [6.673, 2.251, 20.453], [10.498, 2.433, 18.908], [4.198, 8.104, 10.795], [10.476, 7.425, 14.051], [2.781, 5.201, 18.319], [6.749, 0.137, 12.615], [2.162, 10.361, 16.884]]}, "structure_after_r2SCAN": {"cell_angstrom": [10.5, 10.5, 30.0], "elements": "O O O O O Si Si O Si Si Si O Si Si O O O Si O Si Si O O Si Si Si O O O O O Si O O O O O O O O Si O O O Si O O O O O O O O Si O O O Si Si O Si Si Si O Si O Si O O O O O Hf O O O Hf O Hf O O O O O O O Hf O O O Hf Hf O O O O Hf O O O O O O Hf Hf O Hf O Hf O O Hf O O Hf Hf O O Hf O Hf O Hf O Hf O Hf O O Hf O Hf O O Hf O O O O O O O Hf Hf O Bi O O O Ba Ba O O Bi O O Bi Ba O O Ba Bi", "tags": "101011000000111100101101001100010011001110100001010111001011010010110110211222221212112212212221212111111112222111222112211211122212121221211211111111111111111111", "positions_angstrom": [[10.317, 7.982, 11.322], [6.463, 9.793, 5.438], [8.546, 6.51, 12.362], [7.145, 3.904, 5.819], [1.054, 7.575, 18.913], [9.373, 0.848, 9.201], [5.062, 9.721, 6.276], [4.737, 3.018, 6.362], [2.286, 0.317, 6.356], [1.471, 7.931, 7.624], [6.609, 5.971, 8.711], [3.157, 4.156, 8.092], [2.729, 4.776, 12.25], [9.448, 7.857, 12.682], [1.294, 8.098, 9.213], [4.36, 5.17, 12.482], [5.326, 6.929, 8.336], [5.747, 4.28, 6.554], [1.787, 5.89, 12.948], [3.699, 2.698, 7.552], [0.671, 9.003, 10.433], [5.035, 3.325, 10.834], [3.79, 0.089, 5.72], [5.456, 3.932, 12.271], [8.681, 3.822, 6.387], [6.807, 9.943, 8.705], [10.104, 10.146, 9.976], [5.077, 6.204, 16.56], [4.597, 8.189, 6.166], [6.177, 4.528, 8.104], [0.676, 4.201, 8.731], [4.043, 2.173, 10.288], [8.748, 3.639, 8.007], [8.982, 10.395, 5.499], [2.523, 3.316, 12.83], [6.83, 6.102, 10.288], [1.889, 9.407, 7.067], [8.011, 6.479, 7.99], [9.759, 2.246, 9.946], [7.744, 0.747, 9.18], [2.157, 4.078, 9.4], [4.516, 2.015, 8.77], [5.544, 2.809, 13.415], [9.978, 0.842, 7.715], [9.97, 1.032, 6.099], [5.452, 10.163, 7.815], [8.366, 7.775, 5.676], [2.464, 2.626, 10.098], [2.732, 6.909, 7.372], [1.976, 9.566, 11.151], [0.962, 0.732, 5.491], [2.142, 6.562, 15.389], [4.167, 0.885, 11.235], [0.966, 6.317, 14.314], [9.45, 2.54, 5.74], [2.49, 1.681, 7.229], [8.56, 9.083, 13.129], [7.912, 9.303, 6.017], [0.404, 6.134, 19.386], [6.354, 9.252, 10.067], [9.066, 6.73, 6.731], [7.935, 5.462, 11.331], [4.341, 6.862, 7.027], [4.889, 5.607, 6.122], [4.449, 9.794, 14.645], [9.337, 5.275, 6.049], [9.697, 3.736, 9.304], [6.036, 9.778, 14.752], [0.046, 7.358, 7.061], [2.487, 5.115, 10.609], [9.078, 4.724, 10.431], [7.828, 9.237, 7.651], [9.748, 9.619, 22.705], [1.704, 5.765, 20.318], [4.291, 2.493, 20.439], [0.36, 0.87, 22.426], [7.079, 7.869, 23.796], [5.928, 2.619, 24.235], [4.488, 2.618, 22.716], [3.12, 9.611, 24.178], [9.332, 0.638, 18.573], [0.676, 6.12, 24.241], [5.304, 4.347, 18.86], [5.928, 6.123, 24.235], [6.6, 0.574, 18.442], [9.317, 2.646, 20.599], [7.08, 4.37, 23.801], [3.118, 6.114, 24.189], [4.221, 9.623, 20.596], [0.361, 4.368, 22.429], [9.745, 2.62, 22.708], [2.728, 7.783, 20.208], [3.083, 0.868, 22.23], [5.608, 4.368, 22.419], [3.119, 2.61, 24.194], [6.49, 7.881, 18.351], [9.746, 6.12, 22.704], [4.03, 0.681, 18.451], [0.676, 2.617, 24.245], [8.16, 3.208, 15.442], [6.88, 9.5, 20.383], [3.715, 8.23, 18.476], [9.446, 9.572, 20.62], [6.533, 5.856, 17.948], [3.351, 6.955, 16.94], [3.664, 9.021, 15.887], [10.643, 9.52, 18.886], [5.61, 7.866, 22.41], [4.491, 6.116, 22.715], [3.086, 7.856, 22.23], [8.367, 2.623, 24.173], [8.056, 7.846, 20.054], [7.909, 5.987, 16.438], [4.19, 6.262, 20.6], [1.828, 7.865, 23.814], [1.826, 4.364, 23.821], [8.336, 4.369, 22.216], [0.387, 2.971, 16.475], [5.402, 9.491, 18.972], [8.336, 0.874, 22.216], [7.077, 0.87, 23.799], [10.467, 5.209, 18.151], [2.81, 0.918, 20.113], [8.367, 9.62, 24.166], [3.391, 4.524, 19.879], [2.026, 2.882, 19.749], [8.047, 0.713, 20.073], [3.083, 4.357, 22.237], [0.677, 9.617, 24.242], [4.493, 9.616, 22.707], [3.695, 0.791, 14.607], [1.828, 0.866, 23.817], [5.217, 2.725, 16.63], [0.364, 7.87, 22.42], [7.85, 4.081, 20.189], [5.928, 9.619, 24.228], [8.368, 6.123, 24.168], [1.707, 9.596, 20.318], [8.338, 7.867, 22.213], [9.09, 8.238, 18.439], [7.152, 6.005, 19.956], [5.606, 0.87, 22.414], [9.364, 4.476, 16.429], [5.444, 2.271, 18.596], [10.514, 5.177, 14.91], [6.257, 3.903, 15.24], [3.971, 9.342, 13.11], [0.678, 9.352, 16.822], [9.663, 6.267, 20.468], [8.258, 8.669, 15.996], [2.587, 3.67, 15.642], [7.0, 4.462, 12.182], [7.985, 4.094, 18.192], [2.614, 0.619, 12.669], [1.398, 0.764, 18.564], [6.824, 2.412, 20.158], [10.654, 2.604, 18.644], [4.171, 8.044, 10.873], [10.507, 7.572, 13.912], [2.925, 5.334, 18.005], [6.785, 0.24, 12.448], [2.225, 10.66, 16.602]]}, "run_times": ["melt and quench of 2 cells with the learned potential PET-MAD, 64 runs (162 atoms): 2,281 to 5,493 s each on 4 vCPUs (AMD EPYC, Intel Xeon).", "r²SCAN relaxation, 128 runs (162 atoms): 98 to 1,058 s each on 16 vCPUs (AMD EPYC, Intel Xeon).", "HSE06 single point, 4 runs (162 atoms): 398 to 1,083 s each on 16 vCPUs (AMD EPYC, Intel Xeon)."]}